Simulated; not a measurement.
{"formula": "CaMn6SiO12", "space_group": "I4_1/acd", "property": "magnetocrystalline anisotropy and orbital moments", "method": {"name": "r²SCAN with spin–orbit coupling, in the projected form, by second variation, without the spins' canting", "program": "dft", "known_error": "Our tests hardly cover such a crystal, and so don't give its error. r²SCAN has no unique form for spins that can tilt. On 60 random magnets with small cells, in the DFT code but with older PAW data and coarser k-meshes, the spin–orbit part in its multicollinear form, which we trust less, differed from the projected form's by a median of 21%, and had the other sign for 6."}, "notes": ["The anisotropy is for 0 K, and includes the dipolar energy. We haven't tested the orbital moments against measurements.", "An element's sites are numbered as they come in the structure.", "The remaining notes are on the crystal's structure and ground state.", "In our tests on oxides, the gap in r²SCAN with a U missed measured ones by 0.5 eV on average, and was about as often too wide as too narrow.", "r²SCAN+U can choose the wrong magnetic order, or give one to a crystal that really has none."], "caution": "Some of these results are doubtful; see the notes after them.", "structure": {"origin_choice": 2, "cell": {"a": 9.495, "c": 18.913}, "sites": [["Ca", "8b", 0, 0.25, 0.125], ["Mn", "16c", 0, 0, 0], ["Mn", "16e", 0.0282, 0, 0.25], ["Mn", "16f", 0.2373, 0.4873, 0.125], ["Si", "8a", 0, 0.25, 0.375], ["O", "32g", 0.0818, 0.1376, 0.9247], ["O", "32g", 0.1161, 0.0958, 0.698], ["O", "32g", 0.1416, 0.0798, 0.0566]], "relaxed_in": "r²SCAN+U (U = 1.7 eV on Mn)", "starting_structure": "a measured one from the Crystallography Open Database"}, "values": {"anisotropy_constant_MJ_per_m3": -0.31, "anisotropy_energy_meV_per_magnetic_atom": -0.069, "easy_plane_at_right_angles_to": "c", "direction_is_clear_of_the_known_error": null, "field_that_turns_it_out_of_the_plane_T": 0.6, "spin_magnetisation_T": 1.31, "orbital_moments_μB": {"spins along c": {"Mn1": -0.007, "Mn2": -0.01, "Mn3": -0.004, "O2": 0.002, "O3": -0.002}, "spins along a": {"Mn1": -0.01, "Mn2": -0.007, "Mn3": -0.011, "O2": 0.002, "O3": -0.002}}}, "ground_state": {"method": "r²SCAN+U", "program": "dft", "energy_above_hull_meV_per_atom": 0, "magnetic_order": "ferromagnetic"}, "notes_on_the_results": {"notes": ["These values may be far off, even in sign, since it is an insulator whose Mn has 4 of one spin's d orbitals, and none of the other's, over 80% full.", "Spin–orbit coupling is added to the collinear state by second variation. In r²SCAN the spin moments within atomic spheres are Mn1 3.29, Mn2 3.34, Mn3 3.36, O1 0.11, O2 0.03 μB. This calculation leaves out the U, so its moments and gap differ from the ground state's. Without spin–orbit coupling, and on a rough k-mesh, the gap is about 0.6 eV.", "The spins come out lying in the plane at right angles to c. Along c they cost 0.069 meV per magnetic atom more, so K = −0.311 MJ/m³. In our tests on insulators semilocal functionals have missed by as much as this K, so which direction is easiest is in some doubt.", "In meV per magnetic atom, the energy along a less that along c is made of −0.070 from spin–orbit coupling in second variation and +0.001 from the dipolar fields between the atoms (without a sample's shape). Half the change in each element's spin–orbit energy is Ca +0.000, Mn −0.072, Si +0.000, O +0.002. That splits what two elements cause together equally between them, and would add up to the first part if second order were exact.", "Orbital moments are means over a site's atoms, projected on orthogonalised (Löwdin) atomic orbitals, in second variation, and positive where parallel to the atom's spin.", "As a magnet it has no easy axis, and so no magnetic hardness.", "The dipolar part is summed over the spin density of the run without spin–orbit coupling. It leaves out each atom's field on itself, taking an atom to be all the points that lie nearest to it. With touching spheres as the atoms, it would be −0.002 meV per magnetic atom, in place of +0.001.", "In its projected form, r²SCAN sees the spin density only along the direction that is being tested, so a tilt of the spins away from that direction has no exchange field. Symmetry lets the spins cant when they lie along some of these directions. The projected form leaves out the energy of that canting, which can exceed the whole anisotropy, and reverse its sign. Second variation in the multicollinear form, which includes canting but can also give an ion a false anisotropy, above all one of spin ½, would make the whole energy along a less that along c −0.048 meV per magnetic atom, in place of −0.069.", "The finest k-mesh has 128 points, with a smearing of 0.05 eV. The directions are compared by their free energies at that smearing. The PAW data and the cutoff, of 594 eV, are the defaults of the DFT code.", "The remaining notes are on the crystal's structure and ground state.", "The gap depends on the magnetic order: on the k-points of the final runs in r²SCAN+U, an order with opposed spins at +19.2 meV per Mn has a gap about 0.4 eV wider than the given order's."]}, "run_times": {"this_property": ["r²SCAN single point (80 atoms, 16 k-points, spin-polarised): 31 s on 16 vCPUs (Intel Xeon).", "NumPy and SciPy, dipolar sum over the spin density: 70 s on 16 vCPUs (Intel Xeon).", "r²SCAN single point with force-theorem magnetic anisotropy, continued from the converged state, 3 runs (80 atoms, 16 k-points, spin-polarised): from 2.2 min to 9.6 min (128-point k-mesh for the non-self-consistent bands) on 16 vCPUs (Intel Xeon), summing to 17 min.", "Together these used 5.0 vCPU-hours."]}}